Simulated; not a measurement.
{"formula": "BaNd2CuO5", "space_group": "P4/mbm", "property": "relaxed structure and ground state", "method": {"name": "BLYP", "program": "our DFT code", "in_general": "The crystal is relaxed with density functional theory in our DFT code, a plane-wave PAW code, using BLYP, a GGA functional, with spin. DFT starts from a learned potential's guess (PET-MAD or PET-OMat) where that lies near the starting structure, and from the starting structure too where the guess goes far. A few collinear magnetic orders are tried wherever a moment survives, and the relaxation keeps the starting symmetry unless such an order lowers it. All this is at 0 K, for perfectly ordered crystals, without zero-point energy, spin–orbit coupling, a Hubbard U or long-range dispersion forces.", "caveats": ["Holding 4f in the core can leave false steps in formation energy against La and Lu, which keep it in the valence. We haven't measured them in BLYP. A frozen 4f shell overstates the lanthanides' contraction. In our r²SCAN tests against measured cells, insulators' volumes were typically 2% too large with Pr or Nd and 1 to 2% too small with Dy to Tm, against 0.5% too large with Y, La or Lu.", "Our PAW files hold the 4f electrons of Nd in the core, as those of a trivalent ion, so its 4f moments and levels are left out unless a method treats that shell by name."]}, "notes": ["Nd is calculated as trivalent, with its 4f electrons held in the core, so their moment and levels are left out. Its PAW file is pslibrary's, regenerated by Quantum ESPRESSO 7.5's atomic code with an added f projector that was set by agreement with VASP.", "Holding 4f in the core can leave false steps in formation energy against La and Lu, which keep it in the valence. We haven't measured them in BLYP. A frozen 4f shell overstates the lanthanides' contraction. In our r²SCAN tests against measured cells, insulators' volumes were typically 2% too large with Pr or Nd and 1 to 2% too small with Dy to Tm, against 0.5% too large with Y, La or Lu."], "values": {"volume_Å3_per_atom": 15.53, "density_g_per_cm3": 6.76, "formation_energy_eV_per_atom": -2.666, "band_gap_eV": 0.94, "least_direct_gap_eV": 0.96, "magnetic_order_without_4f_moments": "antiferromagnetic", "net_spin_moment_without_4f_moments_μB_per_formula_unit": 0.0, "largest_atomic_spin_moment_without_4f_moments_μB": 0.54}, "structure": {"cell": {"a": 6.853, "c": 5.952}, "sites": [["Ba", "2a", 0, 0, 0], ["Nd", "4h", 0.1742, 0.6742, 0.5], ["Cu", "2d", 0, 0.5, 0], ["O", "2b", 0, 0, 0.5], ["O", "8k", 0.3616, 0.8616, 0.2433]], "relaxed_in": "BLYP", "starting_structure": "a measured one from the Crystallography Open Database", "before_relaxation": {"space_group": "P4/mbm", "cell": {"a": 6.703, "c": 5.819}, "sites": [["Ba", "2a", 0, 0, 0], ["Nd", "4h", 0.1739, 0.6739, 0.5], ["Cu", "2d", 0, 0.5, 0], ["O", "2b", 0, 0, 0.5], ["O", "8k", 0.362, 0.862, 0.237]]}}, "measured": ["Measured at an unlisted temperature: a = 6.703 Å and c = 5.819 Å (Monatshefte für Chemie 117, 465, 1986; COD 2002119). The relaxed volume is 6.9% larger. In the measured cell, the relaxed fractional coordinates put every atom within 0.04 Å of its measured place."], "notes_on_the_results": {"notes": ["Relaxed BaNd₂CuO₅: space group P4/mbm, 18 atoms in the primitive cell, 15.53 Å³ per atom, 6.76 g/cm³", "Neighbours: Ba has 10 O (2 at 2.98 and 8 at 3.02 Å). Nd has 8 O (2 at 2.37, 2 at 2.53 and 4 at 2.64 Å). Cu has 4 O at 1.97 Å [CuO₄ square, angles 86 to 94°]. O1 has 4 Nd at 2.53 Å and 2 Ba at 2.98 Å. O2 has 1 Cu at 1.97 Å, 3 Nd (1 at 2.37 and 2 at 2.64 Å) and 2 Ba at 3.02 Å. The shortest Nd–Nd distance is 3.38 Å, Nd–Cu 3.42 Å, Ba–Cu 3.43 Å and Ba–Nd 3.91 Å.", "Formation energy: −2.666 eV per atom, from bcc Ba (space group Im-3m), double hcp Nd (space group P6_3/mmc), fcc Cu (space group Fm-3m) and O₂ molecules.", "Magnetism: undecided, since the lowest states are too close to rank with confidence. One has a net moment of 1.0 μB per formula unit, and the results here are for another, which is antiferromagnetic, with no net moment. Spins are opposed in all of the Cu–Cu pairs at 4.85 Å and in all at 5.95 Å. The moments within atomic spheres, whose radii are about 0.4 of each atom's shortest bond and so grow with it, are Cu ±0.54, O2 ±0.10 μB. Nd's 4f moment is left out, since its 4f electrons are held in the core.", "This is the lowest state found from nine collinear starts. On the structure relaxed from parallel spins, rougher runs with fewer k-points give the states these energies in meV per Cu, by the share of Cu–Cu pairs that are opposed: this order (all at 4.85 Å, all at 5.95 Å and none at 6.85 Å), −0.6; parallel, 0; half at 4.85 Å, all at 5.95 Å and all at 6.85 Å, +0.2; half at 4.85 Å, all at 5.95 Å and half at 6.85 Å, +0.2. With the full k-points, and relaxed only where that promised a gain, this state lies 0.6 meV per Cu below parallel spins. This order promised next to none, so its structure is the one to which the parallel start relaxed. The gap depends on the order: in BLYP and on the same k-points, the other state, with a net moment of 1.0 μB per formula unit, has a gap that is 0.12 eV narrower. The list leaves out further states, from +0.7 up.", "Band gap (BLYP): 0.94 eV, indirect. The least direct gap is 0.96 eV. That is in the zone of the magnetic cell, which is twice as large as the crystal's primitive cell and folds its bands."]}, "run_times": {"this_calculation": ["The learned potential PET-OMat, first guess at the structure, which DFT may not use (18 atoms): 7 s on 4 vCPUs (AMD EPYC).", "Our DFT code, BLYP single point, 14 runs: from 4 s (18 atoms, 48 k-points, light settings) to 75 s (36 atoms, 32 k-points, spin-polarised, light settings) on 4 vCPUs, summing to 4.8 min.", "Our DFT code, BLYP single point (36 atoms, 64 k-points, spin-polarised): 31 s on 16 vCPUs (Intel Xeon).", "Our DFT code, BLYP relaxation (18 atoms, 72 k-points, spin-polarised, 7 steps): 53 s on 16 vCPUs (Intel Xeon).", "Our DFT code, BLYP single point with band energies, 2 runs (36 atoms, 64 k-points, spin-polarised): 49 s (bands at 34 k-points) and 65 s (bands at 44 k-points) on 16 vCPUs (Intel Xeon).", "Together these used 72 vCPU-minutes."]}}